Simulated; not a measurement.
{"series": "Al(CH3CH(CH2)CH3)3* + Ti(CH3)Cl3* → Al(CH3CH(CH2)CH3)3Cl* + Ti(CH3)Cl2* (CH3CH(CH2)CH3 is isobutyl, C4H9), on the clean faces of conductors", "what_changes": "the face", "about": "These values are gathered from the members' own records, and the series may have further members that aren't given here. A pair of members is compared in the methods that have both. The methods disagree on it if two put it in opposite orders, each by more than any stated margin, and it's otherwise too close to tell if one is within that margin. Signs are counted likewise. A percentage is null where the mean size is within the margin. Agreement between methods doesn't show that they're right.", "quantities": [{"quantity": "the reaction's energy, in eV", "methods_and_checks": ["Plane-wave PAW DFT. rev-vdW-DF2 made the structures and vibrations, from starts that learned potentials proposed, and r²SCAN+rVV10, optB88-vdW and RPBE are single points on those structures. optB88-vdW is close kin to rev-vdW-DF2, so their agreement shows little, and RPBE has no dispersion, so it binds large fragments too weakly. A star marks what is adsorbed. Each fragment is alone in its cell on a clean face, where a film that grows is crowded and rough. Energies are electronic, with no zero-point energy unless they say so. Against 9 binding energies of H, O and small molecules on Ru, Rh and Ir, derived from measurements, the mean absolute error was 0.33 eV (29% of the mean size) in rev-vdW-DF2, 0.49 (43%) in r²SCAN+rVV10, 0.33 (29%) in optB88-vdW and 0.29 (25%) in RPBE. In rev-vdW-DF2, all of them were too strong. RPBE's error is mostly that of NH₃ and two alkanes, which it binds too weakly or not at all. In rev-vdW-DF2, 7 differences between them of over 0.2 eV (0.61 on average) were 25% off, and 100% had the right sign. So rev-vdW-DF2 missed our pass mark (0.2 eV and 25%, with differences under 50% off and 85% right in sign). Trends between faces are barely tested. No measured case had a halogen, a precursor or a large ligand, or was on Mo or a compound. In all 26 whole reactions that were checked against tabulated enthalpies (of metal halides, carbonyls and RuO₄), all four methods put the way from the gaseous precursor to the film too far uphill, by a mean 1.6 to 1.9 eV a molecule (47% to 57% of the mean size). Their spread doesn't show this error, and how it's shared among the steps is unknown."], "members": [{"member": "Al₃Ti(110)", "note": "Ti(CH3)Cl2* has a moment in r²SCAN+rVV10 that differs from rev-vdW-DF2's by over 2 μB, so that energy may include the slab's own magnetism.", "rev-vdW-DF2": 0.31, "r²SCAN+rVV10": 0.25, "optB88-vdW": 0.19, "RPBE": -0.08}, {"member": "γ-TiAl(110)", "note": "Ti(CH3)Cl2* has a moment, but r²SCAN+rVV10 would make the whole slab a magnet. So that method ran without spin, and its energy includes rev-vdW-DF2's change with spin, of -0.01 eV. Ti(CH3)Cl2* has a moment in RPBE that differs from rev-vdW-DF2's by over 2 μB, so that energy may include the slab's own magnetism.", "rev-vdW-DF2": 0.28, "r²SCAN+rVV10": 0.48, "optB88-vdW": 0.11, "RPBE": -0.03}]}, {"quantity": "the barrier, as the rise from the reactants to the highest of them, the top and the products, in eV"}]}